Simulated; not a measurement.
{"formula": "MnSn(BO3)2", "space_group": "R-3", "property": "altermagnetism and spin splitting", "method": {"name": "r²SCAN+U (U = 1.7 eV on Mn)", "program": "dft", "known_error": "Its classing of a given order agreed with a second analysis for all 137 antiferromagnets in our tests, so it is as sure as the calculated order and structure."}, "notes": ["The values leave out spin–orbit coupling.", "The remaining notes are on the crystal's structure and ground state.", "In our tests on oxides of divalent Mn or Ni, the gap in r²SCAN with a U was mostly too narrow, by up to 1.8 eV.", "r²SCAN+U can choose the wrong magnetic order, or give one to a crystal that really has none."], "structure": {"cell": {"a": 4.783, "c": 15.339}, "sites": [["Mn", "3a", 0, 0, 0], ["Sn", "3b", 0, 0, 0.5], ["B", "6c", 0, 0, 0.2449], ["O", "18f", 0.0132, 0.2942, 0.2459]], "relaxed_in": "r²SCAN+U (U = 1.7 eV on Mn)", "starting_structure": "a measured one from the Crystallography Open Database"}, "values": {"is_altermagnet": false, "largest_spin_moment_within_a_sphere_μB": 4.33}, "ground_state": {"method": "r²SCAN+U", "program": "dft", "energy_above_hull_meV_per_atom": 0, "magnetic_order": "antiferromagnetic"}, "notes_on_the_results": {"notes": ["In the calculated order, spins are opposed in 2/3 of the Mn–Mn pairs at 4.78 Å and in 2/3 at 5.81 Å. The real crystal's pattern can be another.", "It isn't an altermagnet, since a translation takes one spin's atoms to the other's, which makes the two spins' bands the same at every k-point. None of the orders that were searched is one."]}}